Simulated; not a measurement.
{"formula": "ZnScInS3", "space_group": "Cmcm", "property": "band gap under pressure", "method": {"name": "r²SCAN, from cells of slightly less and more volume with the shape and atoms relaxed, at 0 K", "program": "dft", "known_error": "In our tests of r²SCAN on nine mostly stiff crystals without moments, the gap's dE/d ln V was on average 1.0 eV from the measured one and its dE/dP 7 meV per GPa, though a soft crystal's error per GPa can be many times that."}, "notes": ["The remaining notes are on the crystal's structure and ground state.", "The gap in r²SCAN is typically 20 to 30% too narrow, by our tests."], "structure": {"cell": {"a": 3.784, "b": 14.075, "c": 10.049}, "sites": [["Zn", "4c", 0, 0.4581, 0.25], ["Sc", "4a", 0, 0, 0], ["In", "4c", 0, 0.7406, 0.25], ["S", "4c", 0, 0.0595, 0.25], ["S", "8f", 0, 0.3784, 0.0521]], "relaxed_in": "r²SCAN", "starting_structure": "a calculated one from the Open Quantum Materials Database"}, "values": {"gap_slope_with_pressure_meV_per_GPa": -63.7, "gap_slope_with_log_volume_eV": 2.16, "least_direct_gap_slope_with_log_volume_eV": 2.68, "hydrostatic_bulk_modulus_GPa": 33.9}, "ground_state": {"method": "r²SCAN", "program": "dft", "energy_above_hull_meV_per_atom": 94, "band_gap_eV": 1.6, "magnetic_order": "none"}, "notes_on_the_results": {"notes": ["With 2% less and more volume (steps of 0.02 in ln V), and the shape and atoms relaxed, the pressure changes by +0.71 and −0.64 GPa, which is a bulk modulus of 33.9 GPa. Each 1% of volume changes a by 0.19%, b by 0.58% and c by 0.23%.", "The r²SCAN gap changes by −45 meV when squeezed and by +41 meV when stretched, so dE/d ln V is 2.16 eV and dE/dP is −63.7 meV per GPa.", "The least direct gap changes by −56 meV when squeezed and by +52 meV when stretched, so its dE/d ln V is 2.68 eV and its dE/dP is −79.2 meV per GPa."]}, "run_times": {"this_property": ["r²SCAN relaxation in a fixed cell, 6 runs (12 atoms, 144 k-points): from 5 s (1 step) to 21 s (5 steps) on 16 vCPUs, summing to 64 s.", "r²SCAN single point with band energies, 3 runs (12 atoms, 48 k-points): from 16 s (bands at 27 k-points) to 22 s (bands at 29 k-points) on 4 vCPUs (Intel Xeon), summing to 54 s.", "Together these used 21 vCPU-minutes."]}}